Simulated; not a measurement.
{"formula": "LiY(BH4)4", "space_group": "P-42m", "property": "relaxed structure and formation energy", "method": {"name": "r²SCAN+rVV10", "program": "dft", "known_error": "On layered crystals in our tests, it missed measured formation enthalpies by 0.08 eV per atom and volumes by 1.9% on average. Its competing phases and elements may have used any of our builds. Put on one zero, their energies agreed within 0.13 meV per atom in nine of ten, but about one magnetic run in fifty ended in another state."}, "notes": ["The hull is built from a list of measured and predicted phases of these elements, in the same method. Most of those were relaxed by a learned potential and then loosely by DFT, which in a few left the potential's cell as it was.", "In our tests the cohesive energies of 22 transition metals missed by 0.4 eV per atom on average, and a compound carries its elements' errors in proportion.", "The formation energy leaves out zero-point energy, which matters with so much hydrogen.", "A label such as H1 counts that element's sites, in the structure's order.", "The gap in r²SCAN+rVV10 is typically 20 to 30% too narrow, by our tests."], "caution": "Some of these results are doubtful; see the notes after them.", "structure": {"cell": {"a": 6.127, "c": 5.538}, "sites": [["Li", "1a", 0, 0, 0], ["Y", "1d", 0.5, 0.5, 0], ["B", "4n", 0.2517, 0.2517, 0.2197], ["H", "4n", 0.131, 0.131, 0.3258], ["H", "4n", 0.2344, 0.2344, 0.9974], ["H", "8o", 0.2131, 0.4442, 0.2664]], "relaxed_in": "r²SCAN+rVV10", "before_relaxation": {"source": "a calculated one from the Materials Project", "space_group": "P-42m", "cell": {"a": 6.279, "c": 6.333}, "sites": [["Li", "1a", 0, 0, 0], ["Y", "1d", 0.5, 0.5, 0], ["B", "4n", 0.2554, 0.2554, 0.1906], ["H", "4n", 0.1367, 0.1367, 0.2844], ["H", "4n", 0.239, 0.239, 0.9963], ["H", "8o", 0.2177, 0.4445, 0.2333]]}}, "values": {"formation_energy_eV_per_atom": -0.329, "energy_above_hull_meV_per_atom": 15, "cohesive_energy_eV_per_atom": 3.44, "band_gap_eV": 6.03, "gap_is_direct": false, "least_direct_gap_eV": 6.32, "density_g_per_cm3": 1.24, "volume_Å3_per_atom": 9.45, "magnetic_order": "none", "dimensions_of_bonding": 2, "is_polar": false, "nearest_neighbours_Å": {"B–H": 1.2, "Li–H": 2.03, "Y–H": 2.3}, "neighbours": {"Li": "8 H (4 at 2.03 and 4 at 2.13 Å)", "Y": "12 H (4 at 2.30 and 8 at 2.32 Å) [distorted YH₁₂ cuboctahedron]", "B": "4 H (1 at 1.20, 2 at 1.23 and 1 at 1.24 Å)", "H1": "1 B at 1.20 Å and 1 Li at 2.13 Å", "H2": "1 B at 1.24 Å, 1 Li at 2.03 Å and 1 Y at 2.30 Å", "H3": "1 B at 1.23 Å and 1 Y at 2.32 Å"}, "shortest_distances_of_other_pairs_Å": {"Y–B": 2.47}, "lowest_mixture_of_other_formulas": [{"formula": "Y(BH4)3", "space_group": "Fm-3c", "share_of_atoms": 0.727, "formation_energy_eV_per_atom": -0.332, "structure_is_by_analogy": true}, {"formula": "LiBH4", "space_group": "Pnma", "share_of_atoms": 0.273, "formation_energy_eV_per_atom": -0.374, "structure_is_from": "the Materials Project"}], "energy_above_that_mixture_meV_per_atom": 15}, "notes_on_the_results": {"notes": ["DFT reaches this structure both by itself and after a learned potential has taken the relaxation's first steps. Its relaxation looked for no distortion of lower symmetry, except any that an order of spins or orbitals brings. A separate calculation of its harmonic phonons, in the same method, gave an imaginary mode. That may mean that the crystal would distort at 0 K. These values are for the structure as given.", "Through its 8 H, Li shares edges with 4 B, and corners with 4 Y. Through its 12 H, Y shares faces with 4 B, and corners with 4 Li. Through its 4 H, B shares a face with 1 Y, and an edge with 1 Li.", "The strongest bonds, judged by their lengths, form layers, and the shortest contact between those is H–H at 2.51 Å.", "The formation energy is relative to bcc Li, hcp Y (ferromagnetic in r²SCAN+rVV10, unlike the real metal; the moments lower that metal by about 40 meV per Y atom), α-rhombohedral B and H₂ molecules.", "No other structure of this formula was found to lie lower.", "No moments survive from a start with parallel spins.", "The band gap is indirect, from M to a point near k = (0.2, 0.07, 0). The least direct gap lies at a point near k = (0.27, 0.2, 0). Here k is in the reciprocal axes of the conventional cell."]}, "run_times": {"relaxation_and_ground_state": ["r²SCAN+rVV10 single point, 2 runs (22 atoms, spin-polarised): 12 s (36 k-points) and 21 s (48 k-points) on 4 vCPUs (AMD EPYC).", "r²SCAN+rVV10 relaxation, 3 runs (22 atoms): from 7 s (180 k-points, 2 steps) to 10 s (48 k-points, 9 steps) on 16 vCPUs (AMD EPYC), summing to 26 s.", "r²SCAN+rVV10 relaxation (22 atoms, 36 k-points, 3 steps): 11 s on 4 vCPUs (AMD EPYC).", "r²SCAN+rVV10 single point with band energies, 2 runs (22 atoms, 48 k-points): 6 s (bands at 55 k-points) and 6 s (bands at 30 k-points) on 16 vCPUs (AMD EPYC).", "r²SCAN+rVV10 single point with band energies (22 atoms, 48 k-points, bands at 23 k-points): 12 s on 4 vCPUs (AMD EPYC).", "Together these used 14 vCPU-minutes."]}}